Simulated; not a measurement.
{"formula": "AgInS2", "space_group": "R-3m", "property": "vacancy", "of": {"defect": "S vacancy", "charge": 0}, "method": {"name": "r²SCAN supercell, relaxed in a fixed cell", "program": "dft", "known_error": "In 25 pure metals the vacancy's energy was 0.3 eV from the measured one on average and up to 1.1 eV off, and five vacancies other than O's in compounds with a gap were 0.2 to 1.1 eV too low; no alloy or metallic compound was checked, and of magnetic compounds only two oxides, whose O vacancies were 0.3 and 0.9 eV too high."}, "notes": ["It is in a supercell of 64 atoms that repeats every 10.9 Å.", "In the compound the chemical potential of S is at most its element's, and wherever it is lower, the vacancy costs less by as much.", "This functional tends to spread electrons that may really be localised, with a distortion and a deep level, and no starting structure was made to localise one.", "Only the neutral defect was calculated, though in a crystal with a gap a charged one may cost less.", "The remaining notes are on the crystal's structure and ground state.", "The measured crystal that matches it was made under high pressure, and may be only metastable at normal pressure.", "A real form can lie above another if it is made at high pressure or temperature. DFT can also misrank two forms, as r²SCAN puts rutile above anatase, and hcp Co above bcc.", "r²SCAN puts Cu's and Ag's filled d levels too high, so such a compound's gap is typically 0.6 to 1.1 eV too narrow, and can close."], "caution": "Some of these results are doubtful; see the notes after them.", "structure": {"cell": {"a": 3.787, "c": 19.266}, "sites": [["Ag", "3a", 0, 0, 0], ["In", "3b", 0, 0, 0.5], ["S", "6c", 0, 0, 0.2442]], "relaxed_in": "r²SCAN", "starting_structure": "a calculated one from the Materials Project"}, "values": {"formation_energy_with_its_atom_put_in_its_element_eV": 1.88, "the_same_with_no_atom_moved_eV": 2.44, "element_as": "orthorhombic S₈ (space group Fddd)", "change_of_net_moment_muB": 0.0}, "ground_state": {"method": "r²SCAN", "program": "dft", "energy_above_hull_meV_per_atom": 44, "magnetic_order": "none"}, "notes_on_the_results": {"notes": ["Relaxing moves the nearest atoms: 3 In by 0.22 Å outwards on average; 3 Ag by 0.20 Å inwards on average.", "The crystal's gap in r²SCAN is 0.40 eV, and the vacancy leaves 2.0 electrons in the conduction band or near it. Electrons or holes crowd the band of so small a cell, and an estimate of that, 0.52 eV, has been taken off the energy. Even so, the vacancy's energy can lie 0.5 eV from a lone one's.", "A learned potential (PET-OMat) gave DFT its first guess. It also pushed the atoms around this vacancy to look for other minima, and the lowest that it reached in that way led DFT to a higher form. Also relaxed: the same site from a pushed guess, 0.01 eV higher (its largest move is Ag's 1.30 Å and its shortest new contact is Ag–Ag at 2.72 Å).", "The remaining notes are on the crystal's structure and ground state.", "The crystal lies 44 meV per atom above another structure of this formula, a measured one (COD 1509402) in space group I-42d."]}, "run_times": {"this_property": ["The learned potential PET-OMat, relaxations of a supercell with a vacancy (63 atoms, 1 defect position): 34 s on 16 vCPUs (Intel Xeon).", "r²SCAN relaxation in a fixed cell, 3 runs (3×3×3 k-mesh): from 56 s (63 atoms, 4 steps) to 96 s (63 atoms, 5 steps) on 16 vCPUs (AMD EPYC), summing to 4.1 min.", "r²SCAN single point, 7 runs (63 atoms): from 34 s (32 k-points) to 2.3 min (3×3×3 k-mesh, spin-polarised) on 16 vCPUs (AMD EPYC), summing to 8.9 min.", "r²SCAN single point (4 atoms, 432 k-points): 6 s on 4 vCPUs (AMD EPYC).", "Together these used 3.6 vCPU-hours.", "Its runs, timed or not, include those on the perfect crystal, but not any shared ones behind its element's energy."]}}